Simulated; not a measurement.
{"series": "Selective deposition: a layer of BuCHCH₂ [1-hexene] on each surface", "what_changes": "the surface", "about": "These values are gathered from the members' own records, and the series may have further members that aren't given here. A pair of members is compared in the methods that have both. The methods disagree on it if two put it in opposite orders, each by more than any stated margin, and it's otherwise too close to tell if one is within that margin. Signs are counted likewise. A percentage is null where the mean size is within the margin. Agreement between methods doesn't show that they're right.", "quantities": [{"quantity": "the energy of adding the first molecule, in eV", "methods_and_checks": [{"for": ["amorphous SiO₂ with 4.1 OH per nm²"], "about": "Plane-wave PAW DFT on slabs in the DFT code, with no zero-point terms. Learned potentials proposed the packings, r²SCAN+rVV10 relaxed them, and any other method is a single point on those. Each energy is that of its own equation, and the full layer is by our own criterion. A lower packing may exist. This method's transition states missed our check against measurements: r²SCAN+rVV10 put 18 of 19, mostly of small molecules on silicon and metals, lower against the gas than experiments do, and was off by 0.38 eV on average (76% of their mean size, or 3.7 decades in a rate at 250 °C), and rev-vdW-DF2 by 0.30 eV (59%). A second check judged r²SCAN+rVV10's mean errors by pass marks that we fixed beforehand. Its measurements are mostly of small molecules, and its desorptions mostly of weakly bound ones, near 200 K. The 55 free-energy barriers to desorption from metals were 22% off, mostly too high, which passes, but is no better than guessing one value for all (rev-vdW-DF2 was 30% off, mostly too low, and misses). Without Au and Ag r²SCAN+rVV10's error is 32%, which would miss. The 31 on bare oxides and graphite were 18% off, which passes (rev-vdW-DF2 was 29% off, and misses). The 20 prefactors of desorption were 1.5 decades off, mostly too high, which only just passes, but is no better than guessing one value for all. The 16 free-energy barriers to a first reaction on metals were 26% off, mostly too low, which misses (rev-vdW-DF2 was 26% off, mostly too low, and misses). The 14 free-energy barriers to a layer's decomposition on metals were 51% off, mostly too high, which misses, and is no better than guessing one value for all (rev-vdW-DF2 was 50% off, and misses). The worst was four times too high, in a perfect layer that left its fragments no free site, and 3 more layers gave no value. The 10 chances that a precursor reacts at a collision were 4.2 decades off, too high in 8, which misses, and is no better than guessing one value for all (rev-vdW-DF2 was 4.0 decades off, too high in 8, and misses). About half of those references are our estimates from the dose that saturates a face, whereas the calculation is for its best site. The 12 chances that H₂ or CH₄ reacts at a collision with a metal were 1.6 decades off, too high in 12, which passes (rev-vdW-DF2 was 1.0 decades off, too high in 10, and passes). The 43 full layers' densities were 27% off, which misses. On metals the outcome was right for 42 of 43 molecules that react on heating, and 18 of 27 that leave whole, which misses. Another 5 of its slowest cases hadn't ended. No rate was checked for a precursor of Mo, Ru or Hf, on a native oxide, or for any precursor on a layer. These are calculated steps on ideal slabs, and no forecast of whether or where a film grows, even where the methods agree. A rule that we built on such steps called 22 of 50 published cases of selective deposition rightly (44%), where always saying “no selectivity” gets 25."}, {"for": ["bare Cu(111)", "bare Mo(110)", "bare Ru(0001)", "bare TiN(100)", "bare W(110)"], "about": "Plane-wave PAW DFT on slabs in the DFT code, with no zero-point terms. Learned potentials proposed the packings, r²SCAN+rVV10 relaxed them, and any other method is a single point on those. Each energy is that of its own equation, and the full layer is by our own criterion. A lower packing may exist. This method's transition states missed our check against measurements: r²SCAN+rVV10 put 18 of 19, mostly of small molecules on silicon and metals, lower against the gas than experiments do, and was off by 0.38 eV on average (76% of their mean size, or 3.7 decades in a rate at 250 °C), and rev-vdW-DF2 by 0.30 eV (59%). A second check judged r²SCAN+rVV10's mean errors by pass marks that we fixed beforehand. Its measurements are mostly of small molecules, and its desorptions mostly of weakly bound ones, near 200 K. The 55 free-energy barriers to desorption from metals were 22% off, mostly too high, which passes, but is no better than guessing one value for all (rev-vdW-DF2 was 30% off, mostly too low, and misses). Without Au and Ag r²SCAN+rVV10's error is 32%, which would miss. The 31 on bare oxides and graphite were 18% off, which passes (rev-vdW-DF2 was 29% off, and misses). The 20 prefactors of desorption were 1.5 decades off, mostly too high, which only just passes, but is no better than guessing one value for all. The 16 free-energy barriers to a first reaction on metals were 26% off, mostly too low, which misses (rev-vdW-DF2 was 26% off, mostly too low, and misses). The 14 free-energy barriers to a layer's decomposition on metals were 51% off, mostly too high, which misses, and is no better than guessing one value for all (rev-vdW-DF2 was 50% off, and misses). The worst was four times too high, in a perfect layer that left its fragments no free site, and 3 more layers gave no value. The 10 chances that a precursor reacts at a collision were 4.2 decades off, too high in 8, which misses, and is no better than guessing one value for all (rev-vdW-DF2 was 4.0 decades off, too high in 8, and misses). About half of those references are our estimates from the dose that saturates a face, whereas the calculation is for its best site. The 12 chances that H₂ or CH₄ reacts at a collision with a metal were 1.6 decades off, too high in 12, which passes (rev-vdW-DF2 was 1.0 decades off, too high in 10, and passes). The 43 full layers' densities were 27% off, which misses. On metals the outcome was right for 42 of 43 molecules that react on heating, and 18 of 27 that leave whole, which misses. Another 5 of its slowest cases hadn't ended. No rate was checked for a precursor of Mo, Ru or Hf, on a native oxide, or for any precursor on a layer. The agreement is also counted without RPBE, for lack of a dispersion term. These are calculated steps on ideal slabs, and no forecast of whether or where a film grows, even where the methods agree. A rule that we built on such steps called 22 of 50 published cases of selective deposition rightly (44%), where always saying “no selectivity” gets 25."}], "members": [{"member": "amorphous SiO₂ with 4.1 OH per nm²", "note": "BuCHCH₂ + H* → C₆H₁₃*, up to 3.4 per nm². Its own record lists a doubt.", "r²SCAN+rVV10": -1.29, "rev-vdW-DF2": -1.2, "optB88-vdW": -1.4, "HSE06-D3(BJ)": -1.37, "ωB97M-V": -1.3}, {"member": "bare Cu(111)", "note": "BuCHCH₂ → C₆H₁₁* + ½ H₂ (scission of one of its C–H bonds), up to 2.7 per nm². Its own record lists a doubt.", "rev-vdW-DF2": -0.03, "optB88-vdW": -0.07, "RPBE": 1.41}, {"member": "bare Mo(110)", "note": "BuCHCH₂ → BuCHCH₂*, up to 3.3 per nm². Its own record lists a doubt.", "r²SCAN+rVV10": -2.4, "rev-vdW-DF2": -2.12, "optB88-vdW": -2.02, "RPBE": -0.65}, {"member": "bare Ru(0001)", "note": "BuCHCH₂ → C₆H₁₁* + ½ H₂ (scission of one of its C–H bonds), up to 4.4 per nm². Its own record lists a doubt.", "r²SCAN+rVV10": -1.88, "rev-vdW-DF2": -1.56, "optB88-vdW": -1.45, "RPBE": 0.03}, {"member": "bare TiN(100)", "note": "BuCHCH₂ → C₆H₁₁* + ½ H₂ (scission of one of its C–H bonds on the face's metal atoms), up to 3.4 per nm². Its own record lists a doubt.", "r²SCAN+rVV10": -0.74, "rev-vdW-DF2": -0.48, "optB88-vdW": -0.66, "RPBE": 0.84}, {"member": "bare W(110)", "note": "BuCHCH₂ → C₆H₁₁* + ½ H₂ (scission of one of its C–H bonds), up to 3.4 per nm².", "r²SCAN+rVV10": -2.25, "rev-vdW-DF2": -1.9, "optB88-vdW": -1.7, "RPBE": -0.33}]}, {"quantity": "the mean energy of adding a molecule, up to the full layer, in eV", "methods_and_checks": [{"for": ["amorphous SiO₂ with 4.1 OH per nm²"], "about": "Plane-wave PAW DFT on slabs in the DFT code, with no zero-point terms. Learned potentials proposed the packings, r²SCAN+rVV10 relaxed them, and any other method is a single point on those. Each energy is that of its own equation, and the full layer is by our own criterion. A lower packing may exist. This method's transition states missed our check against measurements: r²SCAN+rVV10 put 18 of 19, mostly of small molecules on silicon and metals, lower against the gas than experiments do, and was off by 0.38 eV on average (76% of their mean size, or 3.7 decades in a rate at 250 °C), and rev-vdW-DF2 by 0.30 eV (59%). A second check judged r²SCAN+rVV10's mean errors by pass marks that we fixed beforehand. Its measurements are mostly of small molecules, and its desorptions mostly of weakly bound ones, near 200 K. The 55 free-energy barriers to desorption from metals were 22% off, mostly too high, which passes, but is no better than guessing one value for all (rev-vdW-DF2 was 30% off, mostly too low, and misses). Without Au and Ag r²SCAN+rVV10's error is 32%, which would miss. The 31 on bare oxides and graphite were 18% off, which passes (rev-vdW-DF2 was 29% off, and misses). The 20 prefactors of desorption were 1.5 decades off, mostly too high, which only just passes, but is no better than guessing one value for all. The 16 free-energy barriers to a first reaction on metals were 26% off, mostly too low, which misses (rev-vdW-DF2 was 26% off, mostly too low, and misses). The 14 free-energy barriers to a layer's decomposition on metals were 51% off, mostly too high, which misses, and is no better than guessing one value for all (rev-vdW-DF2 was 50% off, and misses). The worst was four times too high, in a perfect layer that left its fragments no free site, and 3 more layers gave no value. The 10 chances that a precursor reacts at a collision were 4.2 decades off, too high in 8, which misses, and is no better than guessing one value for all (rev-vdW-DF2 was 4.0 decades off, too high in 8, and misses). About half of those references are our estimates from the dose that saturates a face, whereas the calculation is for its best site. The 12 chances that H₂ or CH₄ reacts at a collision with a metal were 1.6 decades off, too high in 12, which passes (rev-vdW-DF2 was 1.0 decades off, too high in 10, and passes). The 43 full layers' densities were 27% off, which misses. On metals the outcome was right for 42 of 43 molecules that react on heating, and 18 of 27 that leave whole, which misses. Another 5 of its slowest cases hadn't ended. No rate was checked for a precursor of Mo, Ru or Hf, on a native oxide, or for any precursor on a layer. These are calculated steps on ideal slabs, and no forecast of whether or where a film grows, even where the methods agree. A rule that we built on such steps called 22 of 50 published cases of selective deposition rightly (44%), where always saying “no selectivity” gets 25."}, {"for": ["bare Cu(111)", "bare Mo(110)", "bare Ru(0001)", "bare TiN(100)", "bare W(110)"], "about": "Plane-wave PAW DFT on slabs in the DFT code, with no zero-point terms. Learned potentials proposed the packings, r²SCAN+rVV10 relaxed them, and any other method is a single point on those. Each energy is that of its own equation, and the full layer is by our own criterion. A lower packing may exist. This method's transition states missed our check against measurements: r²SCAN+rVV10 put 18 of 19, mostly of small molecules on silicon and metals, lower against the gas than experiments do, and was off by 0.38 eV on average (76% of their mean size, or 3.7 decades in a rate at 250 °C), and rev-vdW-DF2 by 0.30 eV (59%). A second check judged r²SCAN+rVV10's mean errors by pass marks that we fixed beforehand. Its measurements are mostly of small molecules, and its desorptions mostly of weakly bound ones, near 200 K. The 55 free-energy barriers to desorption from metals were 22% off, mostly too high, which passes, but is no better than guessing one value for all (rev-vdW-DF2 was 30% off, mostly too low, and misses). Without Au and Ag r²SCAN+rVV10's error is 32%, which would miss. The 31 on bare oxides and graphite were 18% off, which passes (rev-vdW-DF2 was 29% off, and misses). The 20 prefactors of desorption were 1.5 decades off, mostly too high, which only just passes, but is no better than guessing one value for all. The 16 free-energy barriers to a first reaction on metals were 26% off, mostly too low, which misses (rev-vdW-DF2 was 26% off, mostly too low, and misses). The 14 free-energy barriers to a layer's decomposition on metals were 51% off, mostly too high, which misses, and is no better than guessing one value for all (rev-vdW-DF2 was 50% off, and misses). The worst was four times too high, in a perfect layer that left its fragments no free site, and 3 more layers gave no value. The 10 chances that a precursor reacts at a collision were 4.2 decades off, too high in 8, which misses, and is no better than guessing one value for all (rev-vdW-DF2 was 4.0 decades off, too high in 8, and misses). About half of those references are our estimates from the dose that saturates a face, whereas the calculation is for its best site. The 12 chances that H₂ or CH₄ reacts at a collision with a metal were 1.6 decades off, too high in 12, which passes (rev-vdW-DF2 was 1.0 decades off, too high in 10, and passes). The 43 full layers' densities were 27% off, which misses. On metals the outcome was right for 42 of 43 molecules that react on heating, and 18 of 27 that leave whole, which misses. Another 5 of its slowest cases hadn't ended. No rate was checked for a precursor of Mo, Ru or Hf, on a native oxide, or for any precursor on a layer. The agreement is also counted without RPBE, for lack of a dispersion term. These are calculated steps on ideal slabs, and no forecast of whether or where a film grows, even where the methods agree. A rule that we built on such steps called 22 of 50 published cases of selective deposition rightly (44%), where always saying “no selectivity” gets 25."}], "members": [{"member": "amorphous SiO₂ with 4.1 OH per nm²", "note": "BuCHCH₂ + H* → C₆H₁₃*, up to 3.4 per nm². Its own record lists a doubt.", "r²SCAN+rVV10": -1.08, "rev-vdW-DF2": -0.97, "optB88-vdW": -1.18, "HSE06-D3(BJ)": -1.11, "ωB97M-V": -1.12}, {"member": "bare Cu(111)", "note": "BuCHCH₂ → C₆H₁₁* + ½ H₂ (scission of one of its C–H bonds), up to 2.7 per nm². Its own record lists a doubt.", "r²SCAN+rVV10": -0.25, "rev-vdW-DF2": 0.02, "optB88-vdW": -0.06, "RPBE": 1.44}, {"member": "bare Mo(110)", "note": "BuCHCH₂ → BuCHCH₂*, up to 3.3 per nm². Its own record lists a doubt.", "r²SCAN+rVV10": -2.13, "rev-vdW-DF2": -1.9, "optB88-vdW": -1.89, "RPBE": -0.37}, {"member": "bare Ru(0001)", "note": "BuCHCH₂ → C₆H₁₁* + ½ H₂ (scission of one of its C–H bonds), up to 4.4 per nm². Its own record lists a doubt.", "r²SCAN+rVV10": -1.49, "rev-vdW-DF2": -1.29, "optB88-vdW": -1.27, "RPBE": 0.13}, {"member": "bare TiN(100)", "note": "BuCHCH₂ → C₆H₁₁* + ½ H₂ (scission of one of its C–H bonds on the face's metal atoms), up to 3.4 per nm². Its own record lists a doubt.", "r²SCAN+rVV10": -0.63, "rev-vdW-DF2": -0.4, "optB88-vdW": -0.62, "RPBE": 1.09}, {"member": "bare W(110)", "note": "BuCHCH₂ → C₆H₁₁* + ½ H₂ (scission of one of its C–H bonds), up to 3.4 per nm².", "r²SCAN+rVV10": -1.8, "rev-vdW-DF2": -1.52, "optB88-vdW": -1.44, "RPBE": 0.09}], "agreement": {"margin": 0.03, "all methods but RPBE": {"on_each_member's_sign": {"agree": 5, "disagree": 0, "too_close_to_tell": 1}, "on_each_pair's_order": {"agree": 15, "disagree": 0}}, "all methods": {"on_each_member's_sign": {"agree": 2, "disagree": 4}, "on_each_pair's_order": {"agree": 15, "disagree": 0}}, "rev-vdW-DF2 against r²SCAN+rVV10": {"on_each_member's_sign": {"agree": 5, "disagree": 0, "too_close_to_tell": 1}, "on_each_pair's_order": {"agree": 15, "disagree": 0}, "mean_difference": 0.22, "mean_absolute_difference_as_percent_of_the_mean_size": 17.9, "mean_absolute_difference_in_changes_between_members_as_percent_of_their_mean_size": 8.0}, "optB88-vdW against r²SCAN+rVV10": {"on_each_member's_sign": {"agree": 6, "disagree": 0}, "on_each_pair's_order": {"agree": 15, "disagree": 0}, "mean_difference": 0.153, "mean_absolute_difference_as_percent_of_the_mean_size": 15.2, "mean_absolute_difference_in_changes_between_members_as_percent_of_their_mean_size": 22.7}, "RPBE against r²SCAN+rVV10": {"on_each_member's_sign": {"agree": 1, "disagree": 4}, "on_each_pair's_order": {"agree": 10, "disagree": 0}, "mean_difference": 1.74, "mean_absolute_difference_as_percent_of_the_mean_size": 137.8, "mean_absolute_difference_in_changes_between_members_as_percent_of_their_mean_size": 12.4}}}]}